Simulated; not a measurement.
{"fragment": "AlH(CH3)F", "formula": "AlCH4F", "face": "RuAl(100)", "about": "Part of a network of reactions for the thermal atomic layer deposition of RuAl on itself. The slab was cut from the crystal at rev-vdW-DF2's lattice (a = 2.993 Å), and is 8.8 Å thick, with its lowest 57% of atoms held and Al outermost. In rev-vdW-DF2 it had the lowest surface energy of 8 endings of 5 low-index faces that aren't polar, each in its smallest cell, at chemical potentials midway between those of the film's equilibria with its two neighbouring solids. In rev-vdW-DF2's tests of this slab with Cl, CO and an adatom, a finer k-mesh than the energies' moved an energy of adsorption by up to 0.02 eV (0.9%), a wider cell (where the site was the same) by 0.02 eV (0.9%), and more held layers by 0.02 eV (1.2%), where the percentages are of those energies' mean size.", "method": "Plane-wave PAW DFT. rev-vdW-DF2 made the structures and vibrations, from starts that learned potentials proposed, and r²SCAN+rVV10, optB88-vdW and RPBE are single points on those structures. optB88-vdW is close kin to rev-vdW-DF2, so their agreement shows little, and RPBE has no dispersion, so it binds large fragments too weakly. A star marks what is adsorbed. Each fragment is alone in its cell on a clean face, where a film that grows is crowded and rough. Energies are electronic, with no zero-point energy unless they say so. The slab is Al48Ru36, with its lowest 48 atoms held, in a cell of 1.07 nm² by 25 Å, with a dipole correction. Its k-mesh is 2×2 shifted for structures and 3×3 for energies, which are extrapolated from a Gaussian smearing of 0.2 eV. Each energy had a search for lower electronic states. rev-vdW-DF2's also tested for a magnet, and the other methods have spin only where it found one. Free molecules and solids were relaxed in rev-vdW-DF2 too, in cells and meshes of their own, and each method has one cutoff for them and the slab. Atoms count as bonded within 1.22 times the sum of their covalent radii plus 0.1 Å, and hollows of different stacking aren't told apart. Wavenumbers are with the slab held still, so by the reduced mass the stretch of a bond to one of its atoms is too low, by up to about half where that atom is much the lighter.", "search": "The learned potential PET-MAD relaxed 112 starts, which were made by docking it at random sites. It then tried 64 changes to the lowest. Another learned potential relaxed 144 more starts. DFT relaxed 3 of the proposed structures.", "known_errors": ["Against 9 binding energies of H, O and small molecules on Ru, Rh and Ir, derived from measurements, the mean absolute error was 0.33 eV (29% of the mean size) in rev-vdW-DF2, 0.49 (43%) in r²SCAN+rVV10, 0.33 (29%) in optB88-vdW and 0.29 (25%) in RPBE. In rev-vdW-DF2, all of them were too strong. RPBE's error is mostly that of NH₃ and two alkanes, which it binds too weakly or not at all. In rev-vdW-DF2, 7 differences between them of over 0.2 eV (0.61 on average) were 25% off, and 100% had the right sign. So rev-vdW-DF2 missed our pass mark (0.2 eV and 25%, with differences under 50% off and 85% right in sign). Trends between faces are barely tested. No measured case had a halogen, a precursor or a large ligand, or was on Mo or a compound.", "In all 26 whole reactions that were checked against tabulated enthalpies (of metal halides, carbonyls and RuO₄), all four methods put the way from the gaseous precursor to the film too far uphill, by a mean 1.6 to 1.9 eV a molecule (47% to 57% of the mean size). Their spread doesn't show this error, and how it's shared among the steps is unknown.", "A random 75 early fragments were searched again, about three times as hard and from another seed. In rev-vdW-DF2 that found a state over 0.1 eV lower (3% of a mean formation energy) in 6 of them, by at most 0.8 eV. The larger ones among them had had about 50 to 65 starts on PET-MAD, where later ones have 112."], "first_starts_that_became_something_else_on_PET-MAD": {"Al(CH3)F* + H*": 16}, "adsorption_energy_eV": {"reaction": "AlH(CH3)F(g) → AlH(CH3)F*", "rev-vdW-DF2": -2.35, "r²SCAN+rVV10": -2.64, "optB88-vdW": -2.37, "RPBE": -1.77, "range": "0.87 eV, 38% of their mean size (0.29 eV without RPBE)", "signs": "agree"}, "formation_energy_eV": {"reaction": "Al(solid) + CH4(g) + HF(g) → AlH(CH3)F* + 0.5 H2(g)", "rev-vdW-DF2": -2.63, "r²SCAN+rVV10": -2.81, "optB88-vdW": -2.89, "RPBE": -1.98, "range": "0.91 eV, 35% of their mean size (0.26 eV without RPBE)", "signs": "agree"}, "desorption": {"about": "Whole, by detailed balance with an ideal gas, assuming that every collision sticks with no barrier, on 15 sites a nm². It may react sooner. The adsorbate's atoms vibrate harmonically on a rigid slab, with imaginary modes and those under 50 cm⁻¹ raised to that, which understates the entropy of what is loosely bound.", "°C": [200, 300, 400], "rev-vdW-DF2_zero_point_change_on_adsorbing_eV": 0.06, "free_energy_of_adsorption_at_10_Pa_eV": {"rev-vdW-DF2": [-0.93, -0.65, -0.37], "r²SCAN+rVV10": [-1.22, -0.94, -0.66], "optB88-vdW": [-0.96, -0.67, -0.39], "RPBE": [-0.35, -0.07, 0.21]}, "log10_rate_constant_per_s": {"rev-vdW-DF2": [-5.9, -1.7, 1.2], "r²SCAN+rVV10": [-9.0, -4.3, -1.0], "optB88-vdW": [-6.2, -1.9, 1.0], "RPBE": [0.2, 3.3, 5.5], "range": [9.2, 7.6, 6.5], "range_without_RPBE": [3.1, 2.6, 2.2]}}, "in_rev-vdW-DF2": {"bonded": "Al to 4 Al and 1 Ru; F to 1 Al; H to 1 Al", "bonds_to_the_slab_Å": {"Al1–Al(s)": [2.59, 2.71, 2.9, 3.0], "Al1–Ru(s)": [2.61], "F6–Al(s)": [1.88], "H7–Al(s)": [1.76]}, "own_bonds_Å": {"Al1–C2": 1.97, "C2–H3": 1.1, "C2–H4": 1.1, "C2–H5": 1.1, "Al1–F6": 1.84, "Al1–H7": 1.76}, "bader_charge_e": -0.42, "bader_charges_e": {"Al1": 2.13, "C2": -0.71, "H3": -0.01, "H4": 0.01, "H5": -0.01, "F6": -0.96, "H7": -0.86}, "work_function_eV": {"clean": 3.36, "with_it": 3.69}, "d_band_centre_of_the_bonded_atoms_when_clean_eV": -1.24, "largest_move_of_a_slab_atom_Å": 0.38, "wavenumbers_cm-1": "79 97 107 153 187 217 243 341 472 617 626 639 682 1180 1262 1290 1392 1397 2920 2990 2999", "poses_and_their_eV_above_it_on_the_structures_mesh": [["Al to 4 Al and 1 Ru; F to 1 Al; H to 1 Al", 0.0], ["Al to 4 Al and 1 Ru; C to 1 Al; F to 1 Al", 0.44]], "structure_Å": "Al1 0.00 0.00 1.72; C2 -0.76 -0.94 3.27; H3 -0.48 -2.01 3.28; H4 -0.40 -0.49 4.20; H5 -1.87 -0.90 3.29; F6 1.82 0.17 1.98; H7 -0.41 1.70 1.89; Ru(s) -0.03 -0.22 -0.89; Al(s) -2.24 -0.69 0.00; Al(s) -0.48 2.01 0.15; Al(s) 2.19 0.21 0.14; Al(s) 0.39 -2.43 0.01"}, "run_times": ["a search for a fragment's poses with the learned potential PET-MAD (91 atoms): 564 s on 16 vCPUs (Intel Xeon).", "relaxations with a learned potential, and not DFT (91 atoms): 25 s on one shared H100.", "rev-vdW-DF2 relaxation of a slab, 4 runs (84 to 91 atoms): 28 to 112 s each on 16 vCPUs (AMD EPYC, Intel Xeon).", "rev-vdW-DF2 single point on a slab, with a search for lower electronic states, 3 runs (84 to 91 atoms): 19 to 244 s each on 16 vCPUs (AMD EPYC).", "r²SCAN+rVV10 single point on a slab, with a search for lower electronic states, 2 runs (84 to 91 atoms): 89 to 226 s each on 16 vCPUs (AMD EPYC, Intel Xeon).", "optB88-vdW single point on a slab, with a search for lower electronic states, 2 runs (84 to 91 atoms): 42 to 69 s each on 16 vCPUs (AMD EPYC, Intel Xeon).", "RPBE single point on a slab, with a search for lower electronic states, 2 runs (84 to 91 atoms): 21 to 59 s each on 16 vCPUs (AMD EPYC, Intel Xeon).", "rev-vdW-DF2 force constants of an adsorbate by finite differences in the DFT code, 2 runs (91 atoms): 288 to 335 s each on 16 vCPUs (AMD EPYC, Intel Xeon)."]}